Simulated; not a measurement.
{"formula": "BaGeO3", "space_group": "P-1", "property": "elastic stiffness", "method": {"name": "r²SCAN, from the stresses under strains of about 1% with the atoms relaxed, at 0 K", "program": "dft", "known_error": "In our tests of r²SCAN on semiconductors and insulators without moments, the bulk modulus was typically 6% from the measured one (167 crystals), and the shear modulus 4%, mostly too high (57)."}, "notes": ["The constants are the independent ones, in Voigt's notation, with x along a and y in the plane of a and b.", "The first three moduli are a polycrystal's, as Hill's means of Reuss's and Voigt's bounds, and they give the sound speeds and the Debye temperature. The hydrostatic bulk modulus is a single crystal's, in the limit of zero pressure. The minimum conductivity is Cahill's estimate of what vibrations alone would carry in the same solid fully disordered, at high temperature, and isn't the crystal's.", "An elastically stable crystal can still have unstable vibrations.", "The remaining notes are on the crystal's structure and ground state.", "The gap in r²SCAN is typically 20 to 30% too narrow, by our tests."], "caution": "Some of these results are doubtful; see the notes after them.", "values": {"bulk_modulus_GPa": 62.9, "shear_modulus_GPa": 22.2, "young_modulus_GPa": 59.5, "poisson_ratio": 0.34, "elastically_stable": true, "elastic_constants_GPa": {"C11": 113, "C12": 37.2, "C13": 49.1, "C22": 114, "C23": 43.4, "C33": 84.6, "C44": 24.1, "C55": 34.8, "C66": 11.1, "C14": -3.3, "C15": 0.0, "C16": 0.8, "C24": 11.2, "C25": -0.5, "C26": 2.3, "C34": 0.1, "C35": 0.7, "C36": -1.5, "C45": -2.3, "C46": -2.6, "C56": -8.1}, "density_g_per_cm3": 5.02, "hydrostatic_bulk_modulus_GPa": 62.4, "bulk_modulus_bounds_GPa": [62.4, 63.4], "shear_modulus_bounds_GPa": [18.3, 26.1], "universal_anisotropy_index": 2.2, "bulk_over_shear_modulus": 2.84, "young_moduli_along_x_y_z_GPa": [81.8, 82.0, 55.1], "linear_compressibilities_along_x_y_z_per_TPa": [4.19, 5.06, 6.77], "longitudinal_sound_speed_km_per_s": 4.29, "transverse_sound_speed_km_per_s": 2.1, "mean_sound_speed_km_per_s": 2.36, "debye_temperature_K": 273, "minimum_lattice_thermal_conductivity_W_per_m_K": 0.71}, "measured": ["Measured on BaGeO3 (hexagonal): density 4.73 g/cm³."], "structure": {"cell": {"a": 9.029, "b": 10.393, "c": 11.638, "alpha": 106.03, "beta": 90.24, "gamma": 102.19}, "sites": [["Ba", "2i", 0.0635, 0.3537, 0.1533], ["Ba", "2i", 0.1083, 0.3522, 0.5194], ["Ba", "2i", 0.2488, 0.0034, 0.0091], ["Ba", "2i", 0.2485, 0.9963, 0.506], ["Ba", "2i", 0.4127, 0.6509, 0.3406], ["Ba", "2i", 0.4219, 0.6547, 0.9813], ["Ge", "2i", 0.0036, 0.0068, 0.7512], ["Ge", "2i", 0.1007, 0.7138, 0.2146], ["Ge", "2i", 0.237, 0.2899, 0.8577], ["Ge", "2i", 0.2594, 0.7122, 0.7088], ["Ge", "2i", 0.4038, 0.2894, 0.3529], ["Ge", "2i", 0.4965, 0.9915, 0.7486], ["O", "2i", 0.0003, 0.9176, 0.8558], ["O", "2i", 0.0376, 0.0815, 0.3974], ["O", "2i", 0.0901, 0.3786, 0.8416], ["O", "2i", 0.0904, 0.6157, 0.6316], ["O", "2i", 0.1192, 0.876, 0.1856], ["O", "2i", 0.1267, 0.7322, 0.3665], ["O", "2i", 0.1807, 0.1279, 0.7467], ["O", "2i", 0.2204, 0.6154, 0.1371], ["O", "2i", 0.2459, 0.7412, 0.862], ["O", "2i", 0.2508, 0.2649, 0.9983], ["O", "2i", 0.2824, 0.3849, 0.3202], ["O", "2i", 0.3198, 0.874, 0.6795], ["O", "2i", 0.3721, 0.259, 0.4908], ["O", "2i", 0.3882, 0.1295, 0.241], ["O", "2i", 0.4035, 0.6189, 0.6512], ["O", "2i", 0.4075, 0.3895, 0.8348], ["O", "2i", 0.4585, 0.9185, 0.3547], ["O", "2i", 0.4978, 0.0815, 0.8968]], "relaxed_in": "r²SCAN", "starting_structure": "a calculated one from the Alexandria database"}, "ground_state": {"method": "r²SCAN", "program": "dft", "energy_above_hull_meV_per_atom": 6, "magnetic_order": "none"}, "notes_on_the_results": {"notes": ["The crystal is so anisotropic that its polycrystal's shear modulus, and what follows from that, is only a rough guide.", "The remaining notes are on the crystal's structure and ground state.", "The crystal lies 6 meV per atom above another structure of this formula, one from OQMD in space group C2/c."]}, "run_times": {"this_property": ["r²SCAN relaxation in a fixed cell for the elastic constants, 13 runs (60 atoms, 24 k-points): from 42 s (6 steps) to 3.5 min (7 steps) on 16 vCPUs, summing to 24 min."]}}